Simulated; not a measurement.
{"formula": "CuScO2", "space_group": "P6_3/mmc", "property": "doping limits", "method": {"name": "r²SCAN supercells of the charged native defects, at one k-point, corrected for their size, and set against HSE06's band edges", "program": "VASP 6.6.1, with our DFT code for the band edges and the permittivity, and pydefect 0.10.1 for the correction", "known_error": "Where two crystals' limits differed by 0.75 eV or more, the one with the lower value had reached the higher measured carrier density in 26 of 26 p-type pairs, mostly against three oxides, and 36 of 47 n-type ones, and in wide gaps the limits can be too hopeful by 0.7 eV or more."}, "notes": ["The limits are from vacancies of Cu, Sc and O; interstitial Cu, Sc and O; the antisites O on Cu, O on Sc, Cu on O, Sc on O, Sc on Cu and Cu on Sc. Net charges are in brackets, with any spin. With its electrons paired, each is taken at its usual charges, or, if it has none, at growing charges of both signs, up to one that is too great for it, and beyond 4 only as far as its ions' full charges lead. Unpaired electrons are tried where one of those states has a level for them. A listed state needn't be the defect's stable one anywhere in the gap, and at a high charge may include carriers that the host traps beside it. The supercell has 72 atoms, and its images lie 9.6 Å apart. There, at one mean-value k-point, away from Γ, VASP relaxed 69 defect structures with PBEsol, and then, with r²SCAN, each defect's best at each charge that it held. A relaxation stops, often at its first step in the second functional, once it is predicted to gain under 4 meV more in the first or 8 meV in the second, and that gain is counted. One that runs out of steps may have up to 50 meV left. The size correction (after Kumagai and Oba) uses a static permittivity of 8.0 to 14.7 by axis.", "A limit is the Fermi level at which the first of these native defects costs nothing, and says nothing of whether a dopant dissolves or is shallow.", "The remaining notes are on the crystal's structure and ground state.", "r²SCAN binds monovalent Cu in oxides too weakly against divalent Cu and the metal, by about 0.1 eV for each Cu atom in our test against measurement. So it makes Cu₂O unstable against CuO and Cu, though the real one is stable.", "r²SCAN puts Cu's and Ag's filled d levels too high, so such a compound's gap is typically 0.8 to 1.5 eV too narrow, and can close."], "caution": "Some of these results are doubtful; see the notes after them.", "structure": {"cell": {"a": 3.216, "c": 11.351}, "sites": [["Cu", "2c", "1/3", "2/3", 0.25], ["Sc", "2a", 0, 0, 0], ["O", "4f", "1/3", "2/3", 0.0895]], "relaxed_in": "r²SCAN", "starting_structure": "a measured one from the Crystallography Open Database"}, "values": {"host_band_gap_eV": 3.67, "p_type_limit_above_valence_band_eV": -0.46, "n_type_limit_below_conduction_band_eV": 1.79, "growth_for_these_limits": "the only one that competing phases leave"}, "ground_state": {"method": "r²SCAN", "program": "our DFT code", "energy_above_hull_meV_per_atom": 12, "magnetic_order": "none"}, "notes_on_the_results": {"notes": ["Aligned by the mean electrostatic potential, HSE06's valence-band top lies 0.69 eV below r²SCAN's, and its conduction-band bottom 0.36 eV above r²SCAN's, whose gap is 2.62 eV with the supercell's settings. HSE06 can make a gap this wide too narrow, and both limits too hopeful. In our tests the limits were up to 0.7 eV too hopeful in main-group oxides and nitrides, and the gaps fell shortest in salts, while those of titanates and a tantalate were about right. The chemical potentials are bounded by the crystal's competing phases, calculated in our DFT code with r²SCAN at 0 K, and by O₂ at 1000 K and 1 bar, with free energies from CODATA and the NIST-JANAF tables. Any lower form of its own formula is ignored. These energies put the crystal 12 meV per atom above its competing phases of other formulas, which is within the functional's error, so it is taken as level with them, which narrows the chemical potentials' range or fixes them.", "p-type limit: −0.46 eV, counted from the valence-band top into the gap, and so inside the band. Only with the Fermi level there would interstitial Cu (+) cost nothing. In a gap this wide, the error in that edge leaves it open whether p-type doping is hindered. This is with chemical potentials, counted from the elements at 0 K, of 0.00 eV for Cu, −7.33 eV for Sc and −1.54 eV for O, in equilibrium with elemental Cu, solid CuO from the Materials Project and solid Sc₂O₃ from the Materials Project.", "In that growth, with the Fermi level at the valence-band top, the formation energies, in the order in which the donors would pin it, are 0.46 eV for interstitial Cu (+), 1.93 eV for interstitial Sc (3+), 2.29 eV for Cu on O (3+), 1.56 eV for Sc on Cu (2+), 3.95 eV for Sc on O (5+), 4.33 eV for Sc on O (4+, spin 1/2), 2.19 eV for the O vacancy (2+), 2.89 eV for Cu on O (2+, spin 1/2), 4.78 eV for Sc on O (3+), 3.76 eV for interstitial Sc (2+, spin 1/2), 2.89 eV for the O vacancy (+, spin 1/2), 6.94 eV for Sc on O (2+, spin 1/2), 3.55 eV for Cu on O (+), 3.59 eV for Sc on Cu (+, spin 1/2) and 9.30 eV for Sc on O (+). Interstitial Cu (+) has 3 O at 2.13 Å and 3 Cu at 2.34 Å.", "n-type limit: 1.79 eV, counted from the conduction-band bottom into the gap. With the Fermi level there, Cu on Sc (−, spin 1/2) costs nothing. This is in the same growth.", "In that growth, with the Fermi level at the conduction-band bottom, the formation energies, in the order in which the acceptors would pin it, are −1.79 eV for Cu on Sc (−, spin 1/2), −1.64 eV for the Cu vacancy (−), −2.92 eV for Cu on Sc (2−), −4.18 eV for the Sc vacancy (3−), −3.73 eV for O on Cu (3−), −2.40 eV for interstitial O (2−), −2.27 eV for O on Cu (2−, spin 1/2), −1.02 eV for interstitial O (−, spin 1/2), −1.18 eV for O on Sc (3−), 2.95 eV for Cu on O (4−, spin 1/2), 1.85 eV for O on Sc (2−, spin 1/2), 0.93 eV for O on Cu (−), 3.38 eV for Cu on O (3−), 4.42 eV for Cu on O (2−, spin 1/2), 8.96 eV for Sc on O (4−, spin 1/2), 9.20 eV for Sc on O (3−), 4.95 eV for Cu on O (−), 10.02 eV for Sc on O (2−, spin 1/2), 5.10 eV for O on Sc (−, spin 1) and 10.70 eV for Sc on O (−). For O on Sc (5−) there is only a rough estimate from PBEsol, by which it would pin the Fermi level later. Cu on Sc (−, spin 1/2) has 6 O at 2.04 to 2.33 Å, where Sc had 6 O at 2.12 Å.", "O on Cu (+), O on Sc (+) and the Sc vacancy (2−) are left out, since each doesn't hold that charge here, and takes electrons from the valence band or from distant atoms. Whether a defect holds a charge was tested only in PBEsol or r²SCAN, so a state that is left out might be held with the Fermi level between r²SCAN's band edge and HSE06's. The p-type limit lies beyond r²SCAN's own band edge, so such a state could pin the Fermi level sooner. A hole or an electron in a wide orbital that is made of a band's own states is taken to move with that band's edge from r²SCAN to HSE06. The formation energies above include that change, which is 1.37 eV for O on Sc (−, spin 1) and 0.69 eV for O on Sc (2−, spin 1/2)."]}, "run_times": {"this_property": ["Our DFT code, r²SCAN single point (8 atoms, 98 k-points): 5 s on 4 vCPUs (AMD EPYC).", "Our DFT code, HSE06 single point with band energies (8 atoms, 98 k-points, bands at 4 k-points): 30 s on 16 vCPUs (AMD EPYC).", "Our DFT code, r²SCAN single point with band energies (8 atoms, 243 k-points, bands at 4 k-points): 5 s on 4 vCPUs (AMD EPYC).", "Our DFT code, r²SCAN DFPT Γ-point phonons, permittivity and Born charges with their ground state (8 atoms, 243 k-points, further k-points of its own for the field's response): 18 s on 16 vCPUs (AMD EPYC).", "pydefect, finite-size charge corrections, 107 runs: 2 to 4 s each on 4 vCPUs, summing to 4.5 min.", "Its runs, timed or not, include those on the perfect crystal, and any on an element, but not those behind its hull of competing phases."]}}